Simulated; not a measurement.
{"formula": "Ba3SiBr2", "space_group": "C2/m", "property": "effective masses", "method": {"name": "r²SCAN+rVV10 without spin–orbit coupling or phonons, as the bare bands' conductivity masses, averaged over each edge's carriers at 300 K", "program": "The DFT code and BoltzTraP2 26.3.1"}, "notes": ["A carrier's mass is the harmonic mean over directions.", "The distance to the next band is the least at one k-point, among the states within 0.1 eV of the edge.", "Coordinates of k are in the reciprocal axes of the conventional cell."], "caution": "Some of these results are doubtful; see the notes after them.", "values": {"electron_mass_mₑ": 0.4, "electron_masses_by_direction_mₑ": {"at 6° from a": 0.38, "at 6° from the normal to the ab plane": 0.41, "along b": 0.43}, "electron_density_of_states_mass_mₑ": 0.98, "effective_density_of_conduction_states_at_300_K_per_cm3": 2.4e+19, "conduction_bottom_at": "zone-boundary point k = (0.5, 0.5, −0.5)", "distance_to_the_next_conduction_band_eV": 0.33, "hole_mass_mₑ": 2.2, "hole_masses_by_direction_mₑ": {"at 5° from a": 1.4, "along b": 1.7, "at 5° from the normal to the ab plane": 10}, "hole_density_of_states_mass_mₑ": 3.4, "effective_density_of_valence_states_at_300_K_per_cm3": 1.6e+20, "valence_top_at": "near k = (0.66, 0.03, −0.31)", "distance_to_the_next_valence_band_eV": 0.12}, "structure": {"cell": {"a": 8.362, "b": 14.45, "c": 8.211, "beta": 109.58}, "sites": [["Ba", "4i", 0.2787, 0, 0.775], ["Ba", "8j", 0.2459, 0.3226, 0.7697], ["Si", "4g", 0, 0.332, 0], ["Br", "2a", 0, 0, 0], ["Br", "2d", 0, 0.5, 0.5], ["Br", "4h", 0, 0.1567, 0.5]], "relaxed_in": "r²SCAN+rVV10", "starting_structure": "a calculated one from the Alexandria database"}, "ground_state": {"method": "r²SCAN+rVV10", "program": "dft", "energy_above_hull_meV_per_atom": 0, "magnetic_order": "none"}, "notes_on_the_results": {"notes": ["The gap of these bands, 0.22 eV, is well under HSE06's with spin–orbit coupling, 0.51, so their edges may be other states than the real ones, or have other shapes.", "The remaining notes are on the crystal's structure and ground state.", "In r²SCAN+rVV10, a gap as narrow as this crystal's is often half the real one, or less."], "on_the_method": {"known_error": "These bands' gap is far from HSE06's, which our tests don't cover, and a light band's mass can then be off by a factor of two or more."}}, "run_times": {"this_property": ["r²SCAN+rVV10 single point with band energies, 6 runs (12 atoms, 60 k-points): from 10 s (bands at 39 k-points) to 37 s (bands at 320 k-points) on 16 vCPUs (Intel Xeon), summing to 2.3 min.", "r²SCAN+rVV10 single point with band energies (12 atoms, 60 k-points, bands at 1 k-point): 22 s on 4 vCPUs (Intel Xeon).", "BoltzTraP2, band interpolation and Boltzmann transport (12 atoms, 6 bands, 775 irreducible k-points): 22 s on 4 vCPUs (AMD EPYC).", "Together these used 40 vCPU-minutes."]}}